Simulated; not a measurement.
{"formula": "ZrPd", "space_group": "Cmcm", "property": "Bader charges", "method": {"name": "r²SCAN, with Bader's analysis of the density", "program": "our DFT code", "known_error": "In our tests on over 100 crystals, our DFT code's and VASP's mean charges of an element differed by 0.01 e in the median, and by about 0.3 e at most, in perchlorates, where our DFT code's match a calculation with all the electrons."}, "notes": ["A Bader charge is not an oxidation state: in a salt it's usually smaller, and in an alloy it also counts how the atoms share the space.", "Our own script averages the atoms' charges, and gives any maximum of the density on a bond between two like atoms of a non-metal or metalloid to those atoms.", "Electrons between the atoms, as in an electride, count as an atom's unless the density has a maximum there."], "structure": {"cell": {"a": 3.369, "b": 10.413, "c": 4.338}, "sites": [["Zr", "4c", 0, 0.1408, 0.25], ["Pd", "4c", 0, 0.4109, 0.25]], "relaxed_in": "r²SCAN", "starting_structure": "a calculated one from the Materials Project"}, "values": {"mean_charges_e": {"Zr": 1.62, "Pd": -1.62}, "mean_basin_volumes_Å3": {"Zr": 14.6, "Pd": 23.4}}, "ground_state": {"method": "r²SCAN", "program": "our DFT code", "energy_above_hull_meV_per_atom": 0, "magnetic_order": "none"}, "run_times": {"this_property": ["Our DFT code, r²SCAN single point with Bader charges (4 atoms, 3,000 k-points): 29 s on 4 vCPUs (Intel Xeon)."]}}